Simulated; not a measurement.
{"formula": "Rb2UBr6", "space_group": "P2_1/c", "property": "orbital make-up of the electronic states", "method": {"name": "r²SCAN+U (U = 1 eV on uranium), with Löwdin's projections of the states", "program": "dft", "known_error": "We haven't tested it with a U on an f shell, and without a U another choice of orbitals often changes a share by 10 to 60% of itself, and typically moves a centre by 0.1 eV, or by 0.3 for an early metal's d and 0.7 for a metal's p."}, "notes": ["The DFT code projects the states on free atoms' orbitals, made orthogonal by Löwdin's method, and our own script averages over energy, so counts and shares are approximate.", "A shell's centre is the mean energy of the middle 80% of its filled states, over all its element's atoms, and its marks are the means around their 10% and 90% points. Its count includes its share of the bonds, so a formally empty shell has one too.", "Energies are from the valence-band top, and states are counted down to −12 eV, or −17 for Rb 4p, U 6d and Br 4p. A shell may have gaps between its marks, so its centre is a mean and needn't be a level. Weight in a distant band can pull a mark far out, and the centre too.", "The U lowers the filled states of the shell that it acts on and raises the empty ones, so these figures depend on its size.", "In reality the 5f states of U are much changed by spin–orbit coupling and by correlation, which are left out, so their figures are only a rough guide.", "The shares of the highest filled and the lowest empty state are means over any states that are degenerate with them. Those within 0.3 eV can differ, since a flatter band nearby can outweigh that state.", "The rest of the states lies in shells that aren't named, such as most elements' outer s, or in no orbital, as between the atoms. Most metals' empty p shells aren't projected on, so their neighbours' counts and shares take in part of that weight.", "The d shell of U is wide enough to take in part of the neighbours' states, so its weight in the filled states can be too high.", "These states are calculated without spin–orbit coupling, which would split Br 4p and Rb 4p.", "The remaining notes are on the crystal's structure and ground state.", "The ground state's moments on uranium are the spins alone, without the orbital moments that spin–orbit coupling brings. The real moments on uranium, and their order, may be quite different, or they may vanish.", "In our tests on UO₂, CeO₂ and CeF₃, the gap in r²SCAN+U was about 1 to 3 eV too narrow (against the measured gaps in Chen and Kaltsoyannis, J. Phys. Chem. C 126, 11426, 2022; Lukens et al., Chemical Science, 2023; and Itoh et al., Journal of Luminescence, 2009).", "With spin–orbit coupling a gap in r²SCAN+U is usually too narrow, so it needn't be nearer the real one than the gap without.", "r²SCAN+U can choose the wrong magnetic order, or give one to a crystal that really has none."], "caution": "The crystal's structure or ground state is in some doubt; see the notes after the results.", "structure": {"cell": {"a": 7.67, "b": 8.378, "c": 13.167, "beta": 124.2}, "sites": [["Rb", "4e", 0.2733, 0.0748, 0.7467], ["U", "2a", 0, 0, 0], ["Br", "4e", 0.1754, 0.0162, 0.2506], ["Br", "4e", 0.2213, 0.7169, 0.0352], ["Br", "4e", 0.3371, 0.1844, 0.0388]], "relaxed_in": "r²SCAN+U (U = 1 eV on uranium)", "starting_structure": "a calculated one from the Materials Project"}, "values": {"filled_shells": {"Rb 4p": {"electrons_per_atom": 6.0, "centre_eV": -9.83, "lower_mark_eV": -9.9, "upper_mark_eV": -9.8}, "U 6d": {"electrons_per_atom": 2.3, "centre_eV": null, "lower_mark_eV": null, "upper_mark_eV": -2.1}, "U 5f": {"electrons_per_atom": 2.8, "centre_eV": -0.68, "lower_mark_eV": -1.8, "upper_mark_eV": 0.0}, "Br 4p": {"electrons_per_atom": 5.4, "centre_eV": -1.8, "lower_mark_eV": -2.8, "upper_mark_eV": -1.1}}, "shares_within_0.3_eV_of_the_valence_band_top_percent": {"U 5f": 77, "Br 4p": 22, "the rest": 1}, "shares_within_0.3_eV_of_the_conduction_band_bottom_percent": {"U 5f": 85, "Br 4p": 14, "the rest": 2}, "shares_of_the_highest_filled_state_percent": {"U 5f": 75, "Br 4p": 25, "the rest": 1}, "shares_of_the_lowest_empty_state_percent": {"U 5f": 87, "Br 4p": 11, "the rest": 2}, "other_spins_edge_below_the_valence_band_top_eV": 0.93, "other_spins_edge_above_the_conduction_band_bottom_eV": 0.99, "top_and_bottom_have_opposite_spins": false}, "ground_state": {"method": "r²SCAN+U", "program": "dft", "energy_above_hull_meV_per_atom": 0, "magnetic_order": "ferromagnetic", "kind_of_order_is_decided_in_this_method": false}, "notes_on_the_results": {"notes": ["Part of U 6d lies far down, among the s bands, which pull its lower mark down to −14.1 eV, and can pull its centre too, which comes out at −4.10 eV, so neither is given as a value.", "The highest energy at which Rb 4p holds most of the states is −9.78 eV, and the next band begins 6.50 eV above that.", "The remaining notes are on the crystal's structure and ground state.", "The crystal's relaxation moved far from the starting structure.", "The crystal's relaxation began in space group P4/mnc with 18 atoms in the primitive cell, and didn't keep that symmetry.", "The magnetic order is undecided, since the lowest states are too close to rank with confidence. The spins lie 7.7 Å or more apart and hardly couple, so they would be paramagnetic at all but the lowest temperatures.", "The gap depends on the order: in r²SCAN+U and on the same k-points, another state, with opposed spins and no net moment, has a gap that is 0.07 eV wider.", "The electrons with a U may settle in several states, and this is the lowest that a search found in this cell. An order of f orbitals can distort a crystal far more here than it really does."]}, "run_times": {"this_property": ["r²SCAN+U single point with density of states (18 atoms, 36 k-points, 280-point k-mesh for the density of states, spin-polarised): 68 s on 16 vCPUs (AMD EPYC)."]}}